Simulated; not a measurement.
{"property": "capture of carriers at a defect's level", "host": "anatase TiO₂", "formula": "TiO2", "space_group": "I4_1/amd", "defect": "a vacancy of Ti", "symbol": "v_Ti", "level": "(0/-1)", "method": "Every value is calculated by DFT, and not measured, in our plane-wave PAW DFT code. Each is under its method's name: the screened hybrid HSE06; DD-r²SCAN, which is r²SCAN with a share of 1/ε∞ = 0.166 of unscreened exact exchange; the middle-range hybrid HISS; or plain r²SCAN, whose gap is too narrow. The cell has 162 sites, on r²SCAN's lattice, with one mean-value k-point and smooth cutoffs centred on 510 eV (HSE06 and HISS) and 540 eV (DD-r²SCAN and r²SCAN). Each charge's start came from a search of many sites, shapes and spins in r²SCAN and HSE06, on an earlier build. HSE06 relaxed those starts. To find two states that a downhill path joins, one charge's structure is then given the other charge and relaxed. Each method relaxed both states at those spins, and followed each along the line through the minima, with closed shells kept unpolarised. Lower electronic states were searched for at both minima's structures, and not at the other points. The points take a looser SCF tolerance than the default, which moved a test's energy by under 0.2 meV. Where the carrier leaves its orbital on the defect, the difference of the two curves is extended as a straight line. Levels have Kumagai and Oba's correction (Phys. Rev. B 89, 195205), and count from that method's own band edges. The ions beyond the cell are added, as a second vibration that a point charge displaces, to the relaxation energies, Huang–Rhys factors, light, barriers and cross-sections. Cross-sections follow Alkauskas, Yan and Van de Walle (Phys. Rev. B 90, 075202), on each method's anharmonic curves. All take HSE06's electron–phonon coupling with the bands within 26 meV of the edge, uncorrected for the cell's charge, and a point charge's Sommerfeld factor at HSE06's harmonic mean mass. That analysis is by our own code. There is no spin–orbit coupling, dispersion term, vibrational entropy or narrowing of the gap by vibrations.", "lab_check": {"result": "This kind missed most of the marks that were set before it was compared with measurements. Only its levels passed. The figures are HSE06's, mostly for Si, Ge and GaN, and no gate oxide or silicon nitride was checked.", "levels": "Passed in HSE06 and DD-r²SCAN, and missed in the other two. 55 of 57 were found, and missed by 0.13 eV on average (10% of the gap), and by up to 0.67. DD-r²SCAN's missed by 0.13, HISS's by 0.18 and r²SCAN's by 0.28. Differences within a host missed by 0.14 eV, which is 90% of their mean size, though those over 0.2 eV had the right sign in 93% of pairs. The only three in oxides (Ga₂O₃ and ZnO) were all about 0.4 eV too shallow (34 to 71% of their depth). HSE06's gaps of GaN and AlN are 8% too narrow, and the other hybrids' 5 to 16% too wide. Oxides' gaps may be further off.", "relaxation_energies": "Missed. 20 were too large by 0.17 eV on average (53% of the measured mean), as an offset and not a factor, and the other hybrids' were larger still. In GaN about 0.07 eV of that comes from how the measured ones are defined. Changes within a host were good to 28%, and those over 0.1 eV had the right sign in 96% of pairs. Ten phonon energies were 37% too low, largely as they leave out the ions beyond the cell.", "light": "Missed. All 16 energies were too low, by 0.45 eV on average (17%; DD-r²SCAN's missed by 12% and HISS's by 11%) and by up to 1.3 in ZnO, though changes over 0.2 eV within a host all had the right sign. Ten widths in GaN were within 11% on average, but their order was unreliable.", "cross_sections": "Missed badly. 30 of 44 got a value. The 16 that release under three times their relaxation energy were off by a median factor of 10, and by up to 10⁵. The other 14 were off by a median factor of about 6,000, and by up to 10¹⁰ or more, nearly all too low, as were all 7 at attractive centres.", "barriers": "Missed. The cross-sections' own had a value for only 11, which missed by 0.02 eV on average, or as much as their size. Of the 16 classical barriers on the curves, 8 were under 0.1 eV, and the rest were 0.12 to 2.3 eV. So a high barrier or a small cross-section here doesn't show that the real capture is slow."}, "known_error": "A random sample, of 69 levels of 25 defects, was repeated in HSE06 in a cell about twice as large, at one k-point. In gaps over 2 eV the levels moved by 0.3% of the gap on average, the relaxation energies by 1.5% of their mean and the barriers by 5% of theirs. In narrower gaps those were 1.3%, 7% and 27%, the last mostly in a few cases. Cross-sections typically moved under twofold, but at worst by over 10⁵ (in Ge). By the later, fuller set of those repeats, about one in nine distances between the minima, and one in seven Huang–Rhys factors, moved by 10% or more. Searching 26 crossings in all coordinates changed their barriers by about 20% of their mean, and lowered 5 by over 0.1 eV. In a small cell, VASP's HSE06 repeated 172 sums of the two relaxation energies to 0.3% of their mean in the wider gaps, and to 0.5% in the narrower. In one more it ended in another electronic state, and was 55% higher. A barrier that rests on an extended curve is rough. Searching 61 defects again, with three times the random moves, found a lower state at 7 of their 183 stable charges (4%).", "definitions": "Q is the mass-weighted distance along the straight line from the higher charge's minimum (x = 0) to the lower's (x = 1). A charge's relaxation energy is its energy at the other's structure above its own minimum. Its phonon energy is from the cell's curvature along Q about that minimum, and its Huang–Rhys factor counts the phonons in its relaxation. A barrier on the curves is the least classical energy at which the two states meet, with the carrier at its band's edge. Tunnelling or a crossing off the line can make a real activation energy far lower, and a repulsive centre's field adds to it. Marcus's is (released − λ)²/4λ, for the mean relaxation energy λ, where the two are within twofold. A capture is inverted if it releases more than the final charge's relaxation energy. Light's energies are vertical ones, between the level and that band's edge. They're given where they lie in the gap and both charges keep the carrier on the defect, and don't show that it glows. A width is at half height, for a Gaussian. It takes one vibration along the line for all those in the cell, and so is narrower than they would give wherever soft and stiff ones both take part. A cross-section is for direct capture by many phonons alone, into one final structure, and is the coefficient over √(3kT/m), with the density-of-states mass. It leaves out capture through excited or hydrogen-like states, other vibrations, Auger capture and light, so a real one can be far larger. The carrier is taken to be in its band, though many oxides trap holes by themselves. A host's atom between the sites, with an empty site beside it, has sometimes just swung aside by about 1 Å, with its bonds whole. A small v is a vacancy.", "notes_with_values_in_HSE06_unless_they_name_another_method": ["In this host HSE06 traps a hole with no defect, about 0.51 eV from its band's edge. So a defect binds one only by as much as its level is deeper than that.", "Some of these results are doubtful; see the notes after them."], "band_gap_eV": {"HSE06": 3.68, "DD-r²SCAN": 3.97, "HISS": 4.47, "r²SCAN": 2.52}, "level_above_valence_band_eV": {"HSE06": 2.19, "DD-r²SCAN": 2.31, "HISS": 2.64, "r²SCAN": 1.38}, "distance_between_the_minima_u½Å": {"HSE06": 3.58, "DD-r²SCAN": 3.53, "HISS": 3.5, "r²SCAN": 3.54}, "longest_move_of_an_atom_Å": {"HSE06": 0.55, "DD-r²SCAN": 0.54, "HISS": 0.56, "r²SCAN": 0.45}, "part_of_each_relaxation_energy_from_ions_beyond_the_cell_eV": 0.24, "states": [{"charge": 0, "net_spin_μB": 2, "structure_in_HSE06": "One O lies between the sites, with 1 O at 1.19 Å. A 6-fold site of Ti is empty, 1.44 Å from the O. A 3-fold site of O is empty, 1.21 Å from the O. The two empty sites are 1.93 Å apart. Of the host's other atoms, these have drawn apart: Ti–O from 1.99 to 2.69 Å and O–Ti from 1.93 to 2.73 Å.", "relaxation_energy_eV": {"HSE06": 1.62, "DD-r²SCAN": 1.61, "HISS": 1.82, "r²SCAN": 1.21}, "phonon_energy_meV": {"HSE06": 27, "DD-r²SCAN": 27, "HISS": 28, "r²SCAN": 25}, "Huang_Rhys_factor": {"HSE06": 54.0, "DD-r²SCAN": 54.0, "HISS": 58.0, "r²SCAN": 41.0}}, {"charge": -1, "net_spin_μB": 1, "structure_in_HSE06": "One O lies between the sites, with 1 O at 1.29 Å and 1 Ti at 2.70 Å. A 6-fold site of Ti is empty, 1.57 Å from the O. A 3-fold site of O is empty, 1.25 Å from the O. The two empty sites are 1.93 Å apart. Of the host's other atoms, these have drawn apart: O–Ti from 1.93 to 2.58 Å.", "relaxation_is_a_rough_one_from_an_extended_curve_in": "HSE06, DD-r²SCAN and r²SCAN", "relaxation_energy_eV": {"HSE06": 1.89, "DD-r²SCAN": 1.85, "HISS": 2.07, "r²SCAN": 1.44}, "phonon_energy_meV": {"HSE06": 43, "DD-r²SCAN": 43, "HISS": 47, "r²SCAN": 34}, "Huang_Rhys_factor": {"HSE06": 41.0, "DD-r²SCAN": 40.0, "HISS": 41.0, "r²SCAN": 37.0}}], "electron_capture": {"reaction": "v_Ti(0) + e⁻ → v_Ti(-1)", "centre": "neutral", "energy_released_eV": {"HSE06": 1.48, "DD-r²SCAN": 1.66, "HISS": 1.82, "r²SCAN": 1.14}, "barrier_rests_on_an_extended_curve_in": "HSE06, DD-r²SCAN and r²SCAN", "barrier_on_the_curves_eV": {"HSE06": 0.02, "DD-r²SCAN": 0.01, "HISS": 0.01, "r²SCAN": 0.02}, "Marcus's_barrier_eV": {"HSE06": 0.01, "DD-r²SCAN": 0.0, "HISS": 0.0, "r²SCAN": 0.01}, "absorbed_light_that_frees_the_carrier_eV": {"HSE06": 3.1, "DD-r²SCAN": 3.27, "HISS": 3.64, "r²SCAN": 2.35}, "direct_multiphonon_cross_section_at_300_K_cm²": {"HSE06": 5.2e-16, "DD-r²SCAN": 1e-15, "HISS": 9.1e-16}, "its_range_among_the_hybrids_in_decades": 0.3, "in_HSE06": {"coupling_eV_per_u½Å": 0.0079, "coupling_taken_at": "v_Ti(-1)", "Sommerfeld_factor_at_300_K": 1.0, "coefficient_at_300_K_cm³_per_s": 6.6e-09, "cross_section_cm²": {"150 K": 6.6e-16, "450 K": 4.3e-16}, "its_activation_energy_near_300_K_eV": -0.01}}, "hole_capture": {"reaction": "v_Ti(-1) + h⁺ → v_Ti(0)", "centre": "attractive", "energy_released_eV": {"HSE06": 2.19, "DD-r²SCAN": 2.31, "HISS": 2.64, "r²SCAN": 1.38}, "barrier_rests_on_an_extended_curve_in": "HSE06, DD-r²SCAN and r²SCAN", "barrier_on_the_curves_eV": {"HSE06": 0.08, "r²SCAN": 0.01}, "Marcus's_barrier_eV": {"HSE06": 0.03, "DD-r²SCAN": 0.05, "HISS": 0.06, "r²SCAN": 0.0}, "emitted_light_eV": {"HSE06": 0.57, "DD-r²SCAN": 0.7, "HISS": 0.82, "r²SCAN": 0.17}, "doubts_on_the_cross_section": "In HSE06, DD-r²SCAN and HISS the curves cross close to the minimum at which the coupling was taken, where a coupling that is linear in the move vanishes, so the cross-section may be off tenfold or more, mostly by being too small. An attractive centre often captures much faster through its hydrogen-like states.", "direct_multiphonon_cross_section_at_300_K_cm²": {"HSE06": 9.1e-17, "DD-r²SCAN": 5.2e-17, "HISS": 3.3e-17}, "its_range_among_the_hybrids_in_decades": 0.4, "in_HSE06": {"coupling_eV_per_u½Å": 0.018, "coupling_taken_at": "v_Ti(-1)", "Sommerfeld_factor_at_300_K": 4.2, "coefficient_at_300_K_cm³_per_s": 8.8e-10, "cross_section_cm²": {"150 K": 1.1e-16, "450 K": 9.3e-17}, "its_activation_energy_near_300_K_eV": 0.0}}, "agreement_between_methods": {"the_level_lies": {"in the gap's upper half": "HSE06, DD-r²SCAN, HISS and r²SCAN"}, "the_lower_barrier_on_the_curves_is": {"the electron's": "HSE06, DD-r²SCAN and HISS", "neither, within 0.05 eV or both too high": "r²SCAN"}, "the_electron's_capture_is": {"not inverted": "HSE06, DD-r²SCAN, HISS and r²SCAN"}, "the_hole's_capture_is": {"inverted": "HSE06, DD-r²SCAN, HISS and r²SCAN"}, "range_of_λ_among_the_hybrids_as_percent_of_its_mean": 12}, "atoms_in_HSE06": {"orbital_that_takes_the_carrier": "By Löwdin's projections at x = 0.4 and one k-point, which can make like atoms differ, it has 49% on O1 (mostly p) and 34% on O2 (mostly p), and 1% on the half of the atoms that is furthest from the defect.", "bonds_and_near_distances_that_change_most_Å_from_0_to_-1": ["Ti3–O2 2.692 → 2.116", "O6–O2 2.775 → 3.290", "O5–O2 2.652 → 3.086", "Ti4–O2 2.478 → 2.160", "O4–O2 3.484 → 3.798", "Ti6–O8 2.146 → 1.927", "O3–Ti5 2.730 → 2.582", "Ti3–O9 1.809 → 1.926", "Ti2–O1 2.814 → 2.702"], "shortest_distances_between_a_vacancy's_neighbours_Å": ["O–O 1.19 → 1.29 (2.79 in the perfect crystal)", "O–O 2.62 → 2.66 (2.46 in the perfect crystal)", "O–O 2.67 → 2.64 (2.46 in the perfect crystal)", "O–O 2.67 → 2.67 (2.46 in the perfect crystal)", "O–O 2.72 → 2.72 (2.46 in the perfect crystal)", "O–O 2.70 → 2.88 (3.05 in the perfect crystal)"], "columns": "atom | place at x = 0, in Å from the defect's middle | move to x = 1, in Å | moments at x = 0 and 1, in μB | Bader charges likewise", "nearest_atoms": ["O1 | -0.13 -0.59 -0.10 | -0.07 -0.12 0.05 | 0.99 0.61 | 0.03 -0.23", "O2 | 0.85 -1.25 -0.17 | -0.22 -0.29 -0.41 | 0.87 0.31 | -0.08 -0.52", "O3 | -2.30 0.30 1.41 | -0.08 -0.01 0.05 | 0.00 0.00 | -1.19 -1.20", "O4 | 0.92 2.20 -0.63 | 0.02 0.04 0.01 | 0.00 0.00 | -1.07 -1.07", "O5 | 2.98 0.25 0.33 | 0.01 -0.02 -0.02 | 0.01 0.00 | -1.06 -1.06", "Ti1 | -3.02 0.30 -0.22 | 0.03 -0.02 0.00 | 0.01 0.00 | 2.38 2.38", "O6 | 0.96 0.36 2.08 | 0.03 -0.01 -0.01 | 0.01 0.01 | -1.12 -1.10", "Ti2 | -0.75 0.32 2.49 | 0.02 -0.07 -0.08 | 0.01 0.00 | 2.39 2.40", "O7 | 1.00 0.17 -2.43 | 0.01 0.09 -0.05 | 0.01 0.00 | -1.12 -1.09", "Ti3 | 1.02 -1.57 -2.84 | -0.01 0.09 0.17 | 0.01 0.01 | 2.38 2.41", "Ti4 | 1.01 -3.72 -0.11 | -0.03 0.10 -0.01 | 0.02 0.01 | 2.38 2.42", "O8 | 1.00 -3.35 -1.94 | 0.05 -0.12 -0.09 | 0.01 0.01 | -1.25 -1.23", "Ti5 | -4.88 0.29 2.30 | 0.05 0.00 -0.03 | 0.00 0.00 | 2.40 2.40", "O9 | 1.01 -1.64 -4.65 | -0.01 0.00 0.06 | 0.00 0.00 | -1.19 -1.22", "Ti6 | 1.01 -5.40 -2.56 | 0.02 0.08 0.01 | 0.00 0.00 | 2.43 2.44"]}, "curves_in_HSE06": {"columns": "x | Q in u½Å | the cell's energy in eV above its own minimum, of v_Ti(0) | of v_Ti(-1). Brackets mark a point that the curve leaves out, as one charge's electrons are changing their state there or before it, and a dash one that wasn't obtained.", "points": ["-1.22 | -4.37 | 2.620 | –", "-0.96 | -3.43 | 1.442 | –", "-0.70 | -2.49 | 0.670 | –", "-0.36 | -1.29 | 0.152 | (1.866)", "0.00 | 0.00 | 0.000 | (1.549)", "0.20 | 0.72 | 0.042 | 1.183", "0.40 | 1.43 | 0.177 | 0.764", "0.60 | 2.15 | 0.428 | 0.383", "0.80 | 2.86 | 0.822 | 0.106", "1.00 | 3.58 | 1.375 | 0.000", "1.24 | 4.42 | (2.180) | 0.171", "1.44 | 5.13 | (2.746) | 0.615", "1.65 | 5.89 | – | 1.408", "1.87 | 6.68 | – | 2.601"]}, "host_crystal": {"primitive_cell_Å": ["-3.7775 0.0000 0.0000", "0.0000 -3.7775 0.0000", "1.8888 1.8888 4.7904"], "supercell_matrix": [[2, -1, 2], [1, -2, -2], [4, 1, 1]], "nearest_image_Å": 12.8, "means_over_directions_in_r²SCAN": {"optical_permittivity": 6.02, "static_permittivity": 47.8, "mean_longitudinal_optical_phonon_meV": 100}, "masses_of_one_band_and_valley_in_HSE06": {"electron": {"density_of_states": 0.86, "harmonic_mean": 0.61}, "hole": {"density_of_states": 1.5, "harmonic_mean": 1.4}}}, "notes_on_the_results": {"notes_with_values_in_HSE06_unless_they_name_another_method": ["This v_Ti(-1) lies 0.11 eV above the lowest that was found at that charge, and so is metastable. The level between the two charges' lowest states is at 2.09 eV from the valence band's edge.", "v_Ti(-1) is never the lowest charge (a negative U), by at least 0.21 eV: 0 and -4 are equal at 1.88 eV from the valence band's edge.", "In r²SCAN an atom ended over 0.25 Å from its start, so the values are for another structure than HSE06's."]}, "run_times": ["HSE06 relaxation and search for lower electronic states in our DFT code, 4 runs (161 atoms): 26 to 53 s each on one H100.", "HSE06 in our DFT code: both charges' relaxations, the points of both curves, and the searches for lower electronic states (161 atoms): 269 s on one H100.", "HSE06 relaxation of the perfect supercell, and band edges in the primitive cell, in our DFT code (162 atoms): 15 s on one H100.", "HSE06 electron–phonon couplings with the band edges in our DFT code (161 atoms): 231 s on one H100.", "DD-r²SCAN in our DFT code: both charges' relaxations, the points of both curves, and the searches for lower electronic states (161 atoms): 308 s on one H100.", "DD-r²SCAN relaxation of the perfect supercell, and band edges in the primitive cell, in our DFT code (162 atoms): 18 s on one H100.", "HISS in our DFT code: both charges' relaxations, the points of both curves, and the searches for lower electronic states (161 atoms): 309 s on one H100.", "HISS relaxation of the perfect supercell, and band edges in the primitive cell, in our DFT code (162 atoms): 43 s on one H100.", "r²SCAN in our DFT code: both charges' relaxations, the points of both curves, and the searches for lower electronic states (161 atoms): 1,962 s on 32 vCPUs (Intel Xeon).", "r²SCAN relaxation of the perfect supercell, and band edges in the primitive cell, in our DFT code (162 atoms): 27 s on 32 vCPUs (AMD EPYC 9755)."]}